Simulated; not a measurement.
{"property": "XPS core-level shifts at a defect", "host": "monoclinic ZrO₂", "formula": "ZrO2", "space_group": "P2_1/c", "defect": "an interstitial H next to an interstitial O", "symbol": "H_i–O_i(-1)", "charge": -1, "series": ["Core-level shifts of the host's atoms around an interstitial guest next to an interstitial O in monoclinic ZrO₂"], "method": "Every value is calculated by DFT, and not measured, in the plane-wave PAW program VASP 6.6.1. The cell has 144 sites, on a lattice from r²SCAN in our DFT code, with one mean-value k-point, a cutoff of 410 eV and the PAW files H, O and Zr_sv. The start is the lowest state of this charge in an earlier search of many sites, shapes and spins, in r²SCAN and HSE06. Its relaxation is in the meta-GGA r²SCAN, as a closed shell. That state's bonds, charges and core levels are used to choose at most three atoms, within 5.5 Å of the defect. On that structure, r²SCAN, the screened hybrid HSE06 and the GGA PBEsol give each one's binding energy as the difference of two total energies (ΔSCF), without and with a whole core hole. Its electron leaves the cell, the valence electrons relax, and the atoms and the other core electrons are held. The hole has no spin, and there is no spin–orbit coupling. Such an energy holds a constant of the PAW file, so only its shift is given, from a reference in the same supercell. Our own code aligns each cell with the perfect one by its far atoms' core levels, and takes out the potential of a charged defect's images, as Kumagai and Oba's point charges (Phys. Rev. B 89, 195205) in the crystal's calculated static permittivity. Bader charges are from critic2, with the smooth valence density summed in the whole density's basins, so they can differ from all-electron ones. The warm-ups start from neutral atoms' density, which in a charged cell draws a harmless warning from VASP's mixer (BRMIX).", "definitions": "A positive shift is to a higher binding energy. It's that between two peaks of one sample, with one Fermi level, in the limit of few defects. A defect that moves the Fermi level also moves all the peaks together, which isn't counted. A charged defect's own potential is counted, with no screening by free carriers or by a nearby defect of the other sign. The initial-state part is from the Kohn–Sham core level in the ground state, and the screening part is the rest, which is negative where the electrons screen the hole better than at the reference. The final state is the one that an SCF with a closed shell reached, and there are no satellites, widths or intensities. Few atoms lie beside a dilute defect, so a shift doesn't show that its peak could be seen. A small v is a vacancy.", "lab_check": "This method missed its lab check, whose mark was a mean miss of 25%. On 36 shifts of a host's atom with one or two known bonds changed, r²SCAN's mean miss was 0.63 eV, or 56% of the measured shifts' mean size (59% in HSE06 and 52% in PBEsol). Of the 34 that were measured at 0.3 eV or more, it gave 33 the right sign and 1 almost no shift, but it gave the smaller shift of Si–H in silicon the wrong sign. All are lines of O, C, Si, Ge or As, so no metal's line was checked, and none was measured at a lone defect in a bulk crystal. They are of the same bond at a surface, at an interface or in a film, where its strain, screening and charge differ. Our shift was too large in 13 of the 14 where our defect was charged (mostly O–H), and too small in 15 of the 22 where it was neutral. On 6 shifts between two forms of a guest, mostly in heavily doped or implanted samples, r²SCAN's mean miss was 2.55 eV (89%), with every sign right. Most of that miss is from two shifts in SiO₂ between forms of opposite charge, which it made about 2.5 times too large.", "known_error": "In our tests in r²SCAN, a cell about twice as large moved 35 shifts at 16 charged defects by a mean 0.02 eV (1.5% of their mean size) and at most 0.08, and 12 shifts at 6 neutral ones by a mean 0.04 eV (6%) and at most 0.15, at a deep defect in silicon. A cutoff of 600 eV with harder PAW files for the light elements moved 20 shifts by a mean 0.01 eV (0.7%). Like atoms' core levels in the perfect cells differ by up to 0.04 eV, and mostly by under 0.01, so a shift of under 0.1 eV means little. Searching 61 defects again, with three times the random moves, found a lower state at 7 of their 183 stable charges (4%).", "notes": ["A list of an atom's neighbours stops at twelve or fourteen, and may skip mere contacts, so more atoms can lie within its range of lengths.", "H has no core level."], "lines": [{"line": "O 1s", "atom": "O1", "which": "an O that is bonded to H, and is part of the defect itself, on no site of O's own or sharing one", "neighbours_in_r²SCAN": "1 H at 0.97 Å, 3 Zr at 2.19 to 2.38 Å and 6 O at 2.32 to 2.65 Å", "Bader_charge_in_r²SCAN_e": -1.32, "against": "the mean line of O's sites in the perfect crystal", "shift_eV": {"r²SCAN": 0.84, "HSE06": 0.82, "PBEsol": 0.73}, "agreement_between_methods": "The three methods agree on the sign. They span 0.11 eV, or 14% of their mean size.", "parts_in_r²SCAN_eV": {"initial_state": 0.23, "screening": 0.61}, "alignment_and_images_included_in_r²SCAN_eV": -0.09, "reference_sites_in_r²SCAN": [{"share": 0.5, "neighbours": "4 Zr at 2.15 to 2.27 Å", "Bader_charge_e": -1.36, "shift_from_the_mean_eV": 0.22}, {"share": 0.5, "neighbours": "3 Zr at 2.05 to 2.16 Å", "Bader_charge_e": -1.3, "shift_from_the_mean_eV": -0.22}]}, {"line": "Zr 3d", "atom": "Zr6", "which": "the Zr whose bonds the defect changes most, or one of several such, which is on or near a site of its own, 2.2 Å from the nearest part of the defect", "neighbours_in_r²SCAN": "8 O at 2.07 to 2.34 Å", "Bader_charge_in_r²SCAN_e": 2.66, "against": "the line of Zr in the perfect crystal", "shift_eV": {"r²SCAN": -0.28, "HSE06": -0.3, "PBEsol": -0.29}, "agreement_between_methods": "The three methods agree on the sign. They span 0.02 eV, or 7% of their mean size.", "parts_in_r²SCAN_eV": {"initial_state": -0.23, "screening": -0.05}, "alignment_and_images_included_in_r²SCAN_eV": -0.08, "reference_sites_in_r²SCAN": [{"neighbours": "7 O at 2.05 to 2.27 Å", "Bader_charge_e": 2.66}]}, {"line": "O 1s", "atom": "O8", "which": "of the O at and around the defect, the one with the largest initial-state shift, which is on or near a site of its own, 2.3 Å from the nearest part of the defect", "neighbours_in_r²SCAN": "3 Zr at 2.09 to 2.14 Å and 3 O at 2.32 to 2.63 Å", "Bader_charge_in_r²SCAN_e": -1.28, "against": "the line of O on the same kind of site in the perfect crystal", "shift_eV": {"r²SCAN": -0.66, "HSE06": -0.66, "PBEsol": -0.61}, "shift_from_the_mean_line_of_all_its_sites_eV": {"r²SCAN": -0.89, "HSE06": -0.91, "PBEsol": -0.83}, "agreement_between_methods": "The three methods agree on the sign. They span 0.05 eV, or 8% of their mean size.", "parts_in_r²SCAN_eV": {"initial_state": -0.57, "screening": -0.09}, "alignment_and_images_included_in_r²SCAN_eV": -0.08, "reference_sites_in_r²SCAN": [{"share": 0.5, "neighbours": "4 Zr at 2.15 to 2.27 Å", "Bader_charge_e": -1.36, "shift_from_the_mean_eV": 0.22}, {"is_this_atom's": true, "share": 0.5, "neighbours": "3 Zr at 2.05 to 2.16 Å", "Bader_charge_e": -1.3, "shift_from_the_mean_eV": -0.22}]}], "structure_in_r²SCAN": {"shape": "One O lies between the sites, with 1 H at 0.97 Å, 3 Zr at 2.19 to 2.38 Å and 6 O at 2.32 to 2.65 Å. One H lies between the sites, with 1 O at 0.97 Å. Those two atoms are 0.97 Å apart.", "largest_force_eV_per_Å": 0.03, "triplet_above_the_closed_shell_at_this_structure_and_k_point_eV": 4.15, "nearest_and_most_shifted_atoms": {"columns": "atom, x, y and z (Å from the defect's middle), Bader charge (e), and initial-state shift (eV; O 1s and Zr 3d) from its own site in the perfect crystal, or for one of the defect's own atoms from its reference", "rows": ["O1 -0.187 -0.342 -0.287 -1.32 +0.23", "H2 0.187 0.342 0.287 +0.62 –", "O3 1.143 1.232 1.742 -1.37 -0.12", "O4 1.694 1.245 -0.853 -1.35 -0.28", "O5 -1.290 1.828 0.185 -1.30 -0.31", "Zr6 0.895 -0.300 -2.195 +2.66 -0.23", "Zr7 0.437 -2.401 0.347 +2.65 -0.12", "O8 -0.961 -1.462 1.593 -1.28 -0.57", "O9 -0.085 -2.114 -1.789 -1.28 -0.38", "Zr10 -2.256 0.058 0.824 +2.66 +0.17", "Zr11 0.523 2.816 0.396 +2.63 -0.18", "O12 2.174 -1.376 -0.595 -1.36 -0.38", "O13 -0.769 0.874 -2.574 -1.30 -0.14", "Zr14 2.788 0.137 0.786 +2.65 -0.17", "O15 1.633 -1.377 2.027 -1.36 -0.13", "Zr16 0.084 -0.379 3.103 +2.64 -0.25", "Zr17 -1.937 -2.946 -1.871 +2.64 -0.25", "O18 2.534 -1.413 -3.225 -1.36 -0.27"]}, "primitive_cell_Å": ["5.1534 0.0000 -0.0098", "0.0000 5.2249 0.0000", "-0.8617 0.0000 5.2606"], "supercell_matrix": [[-1, -2, -1], [1, -2, 1], [-2, 1, 1]], "nearest_image_Å": 12.5}, "run_times": ["r²SCAN relaxation in VASP, with core levels and a triplet's single point (146 atoms): 998 s on 16 vCPUs (AMD EPYC).", "r²SCAN relaxation of the perfect cell in VASP, with core levels and Bader charges (144 atoms): 405 s on 16 vCPUs (AMD EPYC).", "r²SCAN single point in VASP, and its Bader charges in critic2, 2 runs (144 to 146 atoms): 312 to 317 s each on 16 vCPUs (AMD EPYC).", "r²SCAN single points without a core hole and with each, in VASP, from a semilocal warm-up, 3 runs (144 to 146 atoms): 577 to 1,170 s each on 16 vCPUs (AMD EPYC).", "HSE06 single point without a core hole, in VASP, from a semilocal warm-up, 2 runs (144 to 146 atoms): 1,294 to 1,351 s each on 16 vCPUs (AMD EPYC).", "HSE06 single point with a core hole, in VASP, from a semilocal warm-up, 6 runs (144 to 146 atoms): 808 to 1,392 s each on 16 vCPUs (AMD EPYC).", "PBEsol single points without a core hole and with each, in VASP, from a semilocal warm-up, 3 runs (144 to 146 atoms): 239 to 598 s each on 16 vCPUs (AMD EPYC).", "PBEsol single point without a core hole, in VASP, from a semilocal warm-up (144 atoms): 140 s on 16 vCPUs (AMD EPYC)."]}